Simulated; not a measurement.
{"formula": "KI", "space_group": "Fm-3m", "property": "the electronic permittivity and Born charges in a chosen functional, on the same structure", "method": {"name": "the electrons' response, starting from the crystal as relaxed in r²SCAN+rVV10", "program": "our DFT code", "settings": {"functional": "r2scan"}, "run_in": "r²SCAN", "as_run": ["Our DFT code calculated the response to a field by perturbation theory in r²SCAN, on the structure from r²SCAN+rVV10."], "by_quantity": ["birefringence: r²SCAN, on the structure from r²SCAN+rVV10, of the electrons alone, at long wavelengths; in size", "electronic permittivity: r²SCAN, on the structure from r²SCAN+rVV10", "refractive index: r²SCAN, on the structure from r²SCAN+rVV10, of the electrons alone, at long wavelengths"], "in_general": "Perturbation theory in the chosen functional, with no U, gives the electrons' response to a uniform field, with local fields and exchange and correlation. The structure and magnetic order stay the ground state's, so a difference between functionals is the electrons' alone. Against about 20 crystals' measurements, the mean permittivity in PBEsol was typically 10% high, in r²SCAN 4% high and in HSE06 2% off, more at narrow gaps. Our DFT code, or in a repeat VASP, gives the permittivity and the Born charges, and our own scripts impose the crystal's symmetry and the charges' sum rule, and take square roots for the indices."}, "notes": ["Our DFT code calculated the response to a field by perturbation theory in r²SCAN, on the structure from r²SCAN+rVV10."], "values": {"electronic_permittivity_in_r²SCAN": 2.78, "refractive_index_in_r²SCAN": 1.667, "birefringence_in_r²SCAN": 0}, "structure": {"cell": {"a": 7.006}, "sites": [["K", "4a", 0, 0, 0], ["I", "4b", 0.5, 0.5, 0.5]], "relaxed_in": "r²SCAN+rVV10", "starting_structure": "a measured one from the Crystallography Open Database"}, "notes_on_the_results": {"notes": ["Electronic permittivity ε∞, with the ions held: 2.78. Well below the gap and above the vibrations, the mean gives a refractive index of 1.667.", "Born charges in e, as means over directions: K +1.11, I −1.11."]}, "run_times": {"this_calculation": ["Our DFT code, r²SCAN single point (2 atoms, 5×5×5 k-mesh): 1 s on 4 vCPUs (Intel Xeon).", "Our DFT code, r²SCAN DFPT permittivity and Born charges with their ground state (2 atoms, 5×5×5 k-mesh, 6×6×6 k-mesh for the field's response in a reduced basis): 77 s on 4 vCPUs (Intel Xeon).", "Together these used 5.2 vCPU-minutes."]}}